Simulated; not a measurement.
{"formula": "LaRhGa4", "space_group": "Cmcm", "property": "electric field gradients and quadrupole couplings", "method": {"name": "r²SCAN", "program": "dft", "known_error": "In our tests on 74 crystals, 83 quadrupole couplings of various elements lay typically 10% from the measured ones, and within 25% four times in five, though small ones can be far off."}, "notes": ["The gradients are for atoms at rest. Vzz is the tensor's principal value of largest size. A coupling is the size of eQVzz/h, for the isotope's tabulated quadrupole moment Q (Stone, IAEA, INDC(NDS)-0833, 2021). A site's number counts its element's sites in the structure's order."], "caution": "Some of these results are doubtful; see the notes after them.", "values": {"sites": {"La": {"Vzz_1e21_V_per_m2": 6.9, "asymmetry": 0.56, "isotope": "139La", "quadrupole_coupling_size_MHz": 34.4, "highest_NQR_line_MHz": 7.13}, "Rh": {"Vzz_1e21_V_per_m2": 3.13, "asymmetry": 0.12}, "Ga1": {"Vzz_1e21_V_per_m2": 5.43, "asymmetry": 0.94, "Vzz_axis": "at 48° to its shortest bond (to Ga)", "isotope": "69Ga", "quadrupole_coupling_size_MHz": 22.5, "highest_NQR_line_MHz": 12.8}, "Ga2": {"Vzz_1e21_V_per_m2": -12.1, "asymmetry": 0.37, "Vzz_axis": "along b (towards a neighbouring Rh)", "isotope": "69Ga", "quadrupole_coupling_size_MHz": 49.9, "highest_NQR_line_MHz": 25.5}, "Ga3": {"Vzz_1e21_V_per_m2": 7.36, "asymmetry": 0.55, "Vzz_axis": "along b", "isotope": "69Ga", "quadrupole_coupling_size_MHz": 30.4, "highest_NQR_line_MHz": 16.0}}}, "structure": {"cell": {"a": 4.296, "b": 16.123, "c": 6.607}, "sites": [["La", "4c", 0, 0.3842, 0.25], ["Rh", "4c", 0, 0.7216, 0.25], ["Ga", "4a", 0, 0, 0], ["Ga", "4c", 0, 0.5719, 0.25], ["Ga", "8f", 0, 0.1864, 0.0536]], "relaxed_in": "r²SCAN", "starting_structure": "a calculated one from the Alexandria database"}, "ground_state": {"method": "r²SCAN", "program": "dft", "energy_above_hull_meV_per_atom": 44, "magnetic_order": "none"}, "notes_on_the_results": {"notes": ["By Löwdin's projections, Ga1's p orbital along the axis of Vzz holds 0.57 electrons, and the two across it 0.69 each on average; Ga2's p orbital along the axis of Vzz holds 0.76 electrons, and the two across it 0.59 each on average; Ga3's p orbital along the axis of Vzz holds 0.62 electrons, and the two across it 0.74 each on average. These counts move charge from anions to cations, so they compare only between sites with like neighbours, and to about 0.03 electron. In our tests an imbalance of under 0.2 electron followed the gradient poorly.", "At La and Rh, a coarser mesh of k-points may change the gradient by up to a quarter, or by 0.04 × 10²¹ V/m² where it is small.", "Where the asymmetry is near 1, Vzz's sign and axis say little."]}, "run_times": {"this_property": ["r²SCAN single point with electric field gradients (12 atoms, 800 k-points): 21 s on 16 vCPUs (AMD EPYC).", "r²SCAN single point with electric field gradients (12 atoms, 360 k-points): 40 s on 4 vCPUs (AMD EPYC).", "r²SCAN single point (12 atoms, 360 k-points): 91 s on 4 vCPUs (AMD EPYC).", "Together these used 14 vCPU-minutes."]}}